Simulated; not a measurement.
{"formula": "KTlFeBr5", "space_group": "C2/c", "property": "refractive index and optical absorption", "method": {"name": "r²SCAN+U+rVV10 by independent particles, moved to HSE06's gap, without excitons, local fields, phonons or spin–orbit coupling", "program": "dft", "known_error": "We have no test on magnets, and in our tests on 54 other crystals with direct gaps over 1.2 eV, it missed the refractive index measured below the gap by 3% on average."}, "notes": ["In a magnet one shift for all transitions is crude, and those within an ion's own shell, which colour many such crystals, are missing. If p, d or f levels of Tl form a band edge, spin–orbit coupling mixes them, which can brighten a weak or forbidden transition, though not one that parity forbids.", "Spin–orbit coupling, which is left out, narrows the band gap by an estimated 0.06 eV, and may move the onsets by as much.", "The onsets share the error of HSE06's gap. In our tests on 44 magnetic insulators of 3d metals, HSE06 missed the measured gap, mostly an edge of absorption, by 0.7 eV on average, and was usually too wide.", "Coordinates of k are in the reciprocal axes of the conventional cell.", "The remaining notes are on the crystal's structure and ground state.", "In our tests on five chlorides and bromides, the gap in r²SCAN with a U was up to 1.5 eV too narrow.", "r²SCAN+U+rVV10 can choose the wrong magnetic order, or give one to a crystal that really has none."], "caution": "The crystal's structure or ground state is in some doubt; see the notes after the results.", "structure": {"cell": {"a": 10.772, "b": 15.262, "c": 7.845, "beta": 122.14}, "sites": [["K", "4c", 0.25, 0.25, 0], ["Tl", "4e", 0, 0.0888, 0.25], ["Fe", "4e", 0, 0.395, 0.25], ["Br", "4e", 0, 0.8933, 0.25], ["Br", "8f", 0.0717, 0.2967, 0.5222], ["Br", "8f", 0.1979, 0.4804, 0.3083]], "relaxed_in": "r²SCAN+U+rVV10 (U = 2.5 eV on Fe)", "starting_structure": "a calculated one from the Alexandria database"}, "values": {"refractive_index_at_long_wavelengths": 1.96, "electronic_permittivity": 3.83, "refractive_index_at_589_nm": 2.13, "refractive_index_at_589_nm_by_polarisation": {"at 19° from c": 2.04, "at 13° from a": 2.14, "along b": 2.22}, "birefringence_at_long_wavelengths": 0.109, "birefringence_at_589_nm": 0.184, "abbe_number": null, "onset_of_direct_absorption_at_1_per_μm_eV": 2.55, "onset_above_band_gap_eV": 0.02, "onset_of_direct_absorption_at_10_per_μm_eV": 2.64, "direct_absorption_at_589_nm_per_μm": 0, "efficiency_of_an_ideal_solar_cell_0.5_μm_thick_by_direct_absorption_percent": 11.5}, "ground_state": {"method": "r²SCAN+U+rVV10", "program": "dft", "energy_above_hull_meV_per_atom": 77, "magnetic_order": "antiferromagnetic"}, "notes_on_the_results": {"notes": ["Every transition is moved up by 0.71 eV, which makes the least direct gap 2.53 eV, as in HSE06. That is also its band gap.", "The transition across r²SCAN+U+rVV10's least direct gap, at the zone-boundary point k = (0, 0, 0.5), is forbidden or nearly so: its Kane energy 2|p|²/m is under 0.01 eV. The first transition at that point whose mean Kane energy is 1 eV or more lies 2.54 eV higher.", "The polarisations' onsets lie close together: their spread, from where one reaches 1 per μm to where all do, is 0.01 eV.", "Up to 10 eV, the mean ε₂, smoothed by 0.1 eV, has peaks of 3.1 at 2.8 eV, 2.1 at 3.6 eV, 2.8 at 5.3 eV and 4.8 at 6.7 eV.", "The mean index rises by 0.4693 from 656 to 486 nm, for an Abbe number of 2.4, which doesn't count, since the crystal absorbs at or near those wavelengths.", "Sunlight (AM1.5G) offers 5.8 mA/cm² above the band gap of 2.53 eV, of which a film 500 nm thick on a mirror, with no reflection at its front, absorbs 5.6. With only the radiative loss of a perfect absorber with that gap, a film's efficiency would be 11.5%.", "The remaining notes are on the crystal's structure and ground state.", "The crystal's relaxation moved far from the starting structure."]}, "run_times": {"this_property": ["HSE06 single point with band energies (16 atoms, 16 k-points, bands at 4 k-points, spin-polarised): 1.8 min on 16 vCPUs (Intel Xeon).", "r²SCAN+U+rVV10 single point with independent-particle optics (16 atoms, 80 k-points, 177 bands, k·p interpolation between the k-points, spin-polarised): 2.2 min on 16 vCPUs (Intel Xeon).", "r²SCAN+U+rVV10 single point with independent-particle optics (16 atoms, 80 k-points, 1 k-point for the optics, 43 empty bands, spin-polarised): 2.2 min on 16 vCPUs (Intel Xeon).", "Together these used 98 vCPU-minutes."]}}